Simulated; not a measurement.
{"series": "Ions by the loss of X from HfHX2, in the gas", "what_changes": "the ligand X", "about": "These values are gathered from the members' own records, and the series may have further members that aren't given here. A pair of members is compared in the methods that have both. The methods disagree on it if two put it in opposite orders, each by more than any stated margin, and it's otherwise too close to tell if one is within that margin. Signs are counted likewise. A percentage is null where the mean size is within the margin. Agreement between methods doesn't show that they're right.", "quantities": [{"quantity": "the threshold at 0 K of dissociative attachment, with the electron on what is lost, in eV", "methods_and_checks": ["A threshold is the least energy that an electron has to bring for the parts at rest, with no barrier or resonance calculated, and a negative one means that the step gives out energy. Single points in PySCF, in a triple-zeta basis with diffuse functions (quadruple zeta for CCSD(T)), on ωB97X-D3(BJ) structures, with a shared spin–orbit shift and, unless the value is vertical, zero-point energy. A member may never have been made. Each ion has the lowest form that any start reached. Other isomers weren't searched for, and may lie lower. Thresholds of attachment aren't checked against measurements."], "members": [{"member": "e⁻ + HfCp2H → HfCpH + Cp⁻ (X = Cp)", "note": "The methods disagree on the spin of HfCpH: the triplet is lower in r²SCAN-D4, by up to 0.05 eV. The relaxed HfCpH is taken as the singlet in every method. In ωB97M-V, HfCpH is a mixture of spins (⟨S²⟩ is 0.52, against 0.00 for a pure singlet), and no energy is corrected for that. Its own record has more doubts.", "ωB97M-V": 3.08, "PBE0-D3(BJ)": 3.13, "r²SCAN-D4": 3.14, "B2GP-PLYP-D3(BJ)": 3.24}, {"member": "e⁻ + HfHF2 → HfHF + F⁻ (X = F)", "note": "In ωB97M-V, HfHF is a mixture of spins (⟨S²⟩ is 0.15, against 0.00 for a pure singlet), and no energy is corrected for that.", "ωB97M-V": 3.62, "PBE0-D3(BJ)": 3.75, "r²SCAN-D4": 3.89, "B2GP-PLYP-D3(BJ)": 3.75, "CCSD(T)": 3.62}, {"member": "e⁻ + HfHCl2 → HfHCl + Cl⁻ (X = Cl)", "note": "In ωB97M-V, HfHCl is a mixture of spins (⟨S²⟩ is 0.26, against 0.00 for a pure singlet), and no energy is corrected for that.", "ωB97M-V": 1.72, "PBE0-D3(BJ)": 1.88, "r²SCAN-D4": 1.97, "B2GP-PLYP-D3(BJ)": 1.93, "CCSD(T)": 1.78}, {"member": "e⁻ + HfH(NMe2)2 → HfH(NMe2) + NMe2⁻ (X = NMe2, dimethylamido)", "ωB97M-V": 3.47, "PBE0-D3(BJ)": 3.61, "r²SCAN-D4": 3.65, "B2GP-PLYP-D3(BJ)": 3.62, "CCSD(T)": 3.42}], "agreement": {"margin": 0.05, "all methods": {"on_each_member's_sign": {"agree": 4, "disagree": 0}, "on_each_pair's_order": {"agree": 6, "disagree": 0}}, "PBE0-D3(BJ) against ωB97M-V": {"on_each_member's_sign": {"agree": 4, "disagree": 0}, "on_each_pair's_order": {"agree": 6, "disagree": 0}, "mean_difference": 0.12, "mean_absolute_difference_as_percent_of_the_mean_size": 4.0, "mean_absolute_difference_in_changes_between_members_as_percent_of_their_mean_size": 5.6}, "r²SCAN-D4 against ωB97M-V": {"on_each_member's_sign": {"agree": 4, "disagree": 0}, "on_each_pair's_order": {"agree": 6, "disagree": 0}, "mean_difference": 0.19, "mean_absolute_difference_as_percent_of_the_mean_size": 6.4, "mean_absolute_difference_in_changes_between_members_as_percent_of_their_mean_size": 11.5}, "B2GP-PLYP-D3(BJ) against ωB97M-V": {"on_each_member's_sign": {"agree": 4, "disagree": 0}, "on_each_pair's_order": {"agree": 6, "disagree": 0}, "mean_difference": 0.162, "mean_absolute_difference_as_percent_of_the_mean_size": 5.5, "mean_absolute_difference_in_changes_between_members_as_percent_of_their_mean_size": 4.1}, "CCSD(T) against ωB97M-V": {"on_each_member's_sign": {"agree": 3, "disagree": 0}, "on_each_pair's_order": {"agree": 3, "disagree": 0}, "mean_difference": 0.00333, "mean_absolute_difference_as_percent_of_the_mean_size": 1.2, "mean_absolute_difference_in_changes_between_members_as_percent_of_their_mean_size": 5.8}}}, {"quantity": "the threshold at 0 K of dissociative ionisation, in eV", "methods_and_checks": ["A threshold is the least energy that an electron has to bring for the parts at rest, with no barrier or resonance calculated, and a negative one means that the step gives out energy. Single points in PySCF, in a triple-zeta basis with diffuse functions (quadruple zeta for CCSD(T)), on ωB97X-D3(BJ) structures, with a shared spin–orbit shift and, unless the value is vertical, zero-point energy. A member may never have been made. Each ion has the lowest form that any start reached. Other isomers weren't searched for, and may lie lower. The check that follows covers only the members that are marked as within it. On 16 measured thresholds of dissociative ionisation (of halomethanes, three hydrides and three carbonyls), ωB97M-V is off by a mean of 0.25 eV (2.1%), which passes the limit of 3% that was set beforehand, as do its trends."], "members": [{"member": "e⁻ + HfCp2H → HfCpH⁺ + Cp + 2 e⁻ (X = Cp)", "ωB97M-V": 11.1, "PBE0-D3(BJ)": 10.95, "r²SCAN-D4": 10.95, "B2GP-PLYP-D3(BJ)": 11.22}, {"member": "e⁻ + HfHF2 → HfHF⁺ + F + 2 e⁻ (X = F)", "ωB97M-V": 14.17, "PBE0-D3(BJ)": 14.09, "r²SCAN-D4": 14.28, "B2GP-PLYP-D3(BJ)": 14.19, "CCSD(T)": 14.22}, {"member": "e⁻ + HfHCl2 → HfHCl⁺ + Cl + 2 e⁻ (X = Cl)", "ωB97M-V": 12.58, "PBE0-D3(BJ)": 12.53, "r²SCAN-D4": 12.66, "B2GP-PLYP-D3(BJ)": 12.57, "CCSD(T)": 12.58}, {"member": "e⁻ + HfH(NMe2)2 → HfH(NMe2)⁺ + NMe2 + 2 e⁻ (X = NMe2, dimethylamido)", "ωB97M-V": 10.27, "PBE0-D3(BJ)": 10.18, "r²SCAN-D4": 10.2, "B2GP-PLYP-D3(BJ)": 10.29, "CCSD(T)": 10.39}], "agreement": {"margin": 0.05, "all methods": {"on_each_member's_sign": {"agree": 4, "disagree": 0}, "on_each_pair's_order": {"agree": 6, "disagree": 0}}, "PBE0-D3(BJ) against ωB97M-V": {"on_each_member's_sign": {"agree": 4, "disagree": 0}, "on_each_pair's_order": {"agree": 6, "disagree": 0}, "mean_difference": -0.0925, "mean_absolute_difference_as_percent_of_the_mean_size": 0.8, "mean_absolute_difference_in_changes_between_members_as_percent_of_their_mean_size": 2.4}, "r²SCAN-D4 against ωB97M-V": {"on_each_member's_sign": {"agree": 4, "disagree": 0}, "on_each_pair's_order": {"agree": 6, "disagree": 0}, "mean_difference": -0.0075, "mean_absolute_difference_as_percent_of_the_mean_size": 0.9, "mean_absolute_difference_in_changes_between_members_as_percent_of_their_mean_size": 7.1}, "B2GP-PLYP-D3(BJ) against ωB97M-V": {"on_each_member's_sign": {"agree": 4, "disagree": 0}, "on_each_pair's_order": {"agree": 6, "disagree": 0}, "mean_difference": 0.0375, "mean_absolute_difference_as_percent_of_the_mean_size": 0.4, "mean_absolute_difference_in_changes_between_members_as_percent_of_their_mean_size": 3.0}, "CCSD(T) against ωB97M-V": {"on_each_member's_sign": {"agree": 3, "disagree": 0}, "on_each_pair's_order": {"agree": 3, "disagree": 0}, "mean_difference": 0.0567, "mean_absolute_difference_as_percent_of_the_mean_size": 0.5, "mean_absolute_difference_in_changes_between_members_as_percent_of_their_mean_size": 3.1}}}, {"quantity": "the threshold at 0 K of dissociative attachment, with the electron on what remains, in eV", "methods_and_checks": ["A threshold is the least energy that an electron has to bring for the parts at rest, with no barrier or resonance calculated, and a negative one means that the step gives out energy. Single points in PySCF, in a triple-zeta basis with diffuse functions (quadruple zeta for CCSD(T)), on ωB97X-D3(BJ) structures, with a shared spin–orbit shift and, unless the value is vertical, zero-point energy. A member may never have been made. Each ion has the lowest form that any start reached. Other isomers weren't searched for, and may lie lower. Thresholds of attachment aren't checked against measurements."], "members": [{"member": "e⁻ + HfCp2H → HfCpH⁻ + Cp (X = Cp)", "note": "In the reference determinant of B2GP-PLYP-D3(BJ), HfCpH⁻ is a mixture of spins (⟨S²⟩ is 1.12, against 0.75 for a pure doublet), which makes B2GP-PLYP-D3(BJ) less sure.", "ωB97M-V": 4.56, "PBE0-D3(BJ)": 4.5, "r²SCAN-D4": 4.39, "B2GP-PLYP-D3(BJ)": 4.77}, {"member": "e⁻ + HfHF2 → HfHF⁻ + F (X = F)", "ωB97M-V": 6.3, "PBE0-D3(BJ)": 6.26, "r²SCAN-D4": 6.47, "B2GP-PLYP-D3(BJ)": 6.42, "CCSD(T)": 6.23}, {"member": "e⁻ + HfHCl2 → HfHCl⁻ + Cl (X = Cl)", "ωB97M-V": 4.36, "PBE0-D3(BJ)": 4.48, "r²SCAN-D4": 4.64, "B2GP-PLYP-D3(BJ)": 4.43, "CCSD(T)": 4.27}, {"member": "e⁻ + HfH(NMe2)2 → HfH(NMe2)⁻ + NMe2 (X = NMe2, dimethylamido)", "note": "In the reference determinant of B2GP-PLYP-D3(BJ), HfH(NMe2)⁻ is a mixture of spins (⟨S²⟩ is 1.03, against 0.75 for a pure doublet), which makes B2GP-PLYP-D3(BJ) less sure.", "ωB97M-V": 3.79, "PBE0-D3(BJ)": 3.77, "r²SCAN-D4": 3.77, "B2GP-PLYP-D3(BJ)": 4.01, "CCSD(T)": 3.77}], "agreement": {"margin": 0.05, "all methods": {"on_each_member's_sign": {"agree": 4, "disagree": 0}, "on_each_pair's_order": {"agree": 5, "disagree": 1}}, "PBE0-D3(BJ) against ωB97M-V": {"on_each_member's_sign": {"agree": 4, "disagree": 0}, "on_each_pair's_order": {"agree": 5, "disagree": 0, "too_close_to_tell": 1}, "mean_difference": 0.0, "mean_absolute_difference_as_percent_of_the_mean_size": 1.3, "mean_absolute_difference_in_changes_between_members_as_percent_of_their_mean_size": 7.2}, "r²SCAN-D4 against ωB97M-V": {"on_each_member's_sign": {"agree": 4, "disagree": 0}, "on_each_pair's_order": {"agree": 5, "disagree": 1}, "mean_difference": 0.065, "mean_absolute_difference_as_percent_of_the_mean_size": 3.4, "mean_absolute_difference_in_changes_between_members_as_percent_of_their_mean_size": 19.9}, "B2GP-PLYP-D3(BJ) against ωB97M-V": {"on_each_member's_sign": {"agree": 4, "disagree": 0}, "on_each_pair's_order": {"agree": 6, "disagree": 0}, "mean_difference": 0.155, "mean_absolute_difference_as_percent_of_the_mean_size": 3.3, "mean_absolute_difference_in_changes_between_members_as_percent_of_their_mean_size": 7.0}, "CCSD(T) against ωB97M-V": {"on_each_member's_sign": {"agree": 3, "disagree": 0}, "on_each_pair's_order": {"agree": 3, "disagree": 0}, "mean_difference": -0.06, "mean_absolute_difference_as_percent_of_the_mean_size": 1.2, "mean_absolute_difference_in_changes_between_members_as_percent_of_their_mean_size": 2.8}}}]}